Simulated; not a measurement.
{"formula": "Ba2ScAlSe5", "space_group": "Cmc2_1", "property": "piezoelectric response", "method": {"name": "r²SCAN+rVV10, from the Berry phases and stresses of strained cells, the Born charges and the vibrations at Γ, at 0 K, with the response to a field in r²SCAN", "program": "dft", "known_error": "In our tests of r²SCAN on three crystals like wurtzite, d₃₃ was 2 to 20% from the measured one, and a soft crystal's coefficients, or those whose electrons' and atoms' parts largely cancel, can be much further off."}, "notes": ["The coefficients are the independent ones of one domain, in Voigt's notation, with x along a and y in the plane of a and b. e is for a held strain, and d for a free crystal. Both change sign in the inverted crystal.", "The remaining notes are on the crystal's structure and ground state.", "The gap in r²SCAN+rVV10 is typically 20 to 30% too narrow, by our tests."], "structure": {"cell": {"a": 4.107, "b": 18.557, "c": 13.191}, "sites": [["Ba", "4a", 0, 0.1207, 0], ["Ba", "4a", 0, 0.1304, 0.3662], ["Sc", "4a", 0, 0.2075, 0.661], ["Al", "4a", 0, 0.4378, 0.2542], ["Se", "4a", 0, 0.0498, 0.6521], ["Se", "4a", 0, 0.2955, 0.0291], ["Se", "4a", 0, 0.3124, 0.306], ["Se", "4a", 0, 0.3462, 0.6806], ["Se", "4a", 0, 0.5, 0.4079]], "relaxed_in": "r²SCAN+rVV10", "starting_structure": "a calculated one from the Alexandria database"}, "values": {"largest_longitudinal_e_C_per_m2": 0.12, "largest_longitudinal_d_pC_per_N": 7.8, "largest_shear_d_pC_per_N": 14.3, "size_of_hydrostatic_d_pC_per_N": 2.4, "largest_longitudinal_g_mV_m_per_N": 66.6, "largest_thickness_coupling_k2_percent": 0.2, "largest_shear_thickness_coupling_k2_percent": null, "largest_clamped_film_e31f_C_per_m2": 0.4, "largest_harvesting_figure_GPa": 1.4, "e_C_per_m2": {"e15": 0.05, "e24": 0.0, "e31": -0.04, "e32": 0.33, "e33": -0.12}, "d_pC_per_N": {"d15": 1.5, "d24": -0.1, "d31": -0.7, "d32": 10.9, "d33": -7.8}, "elastic_constants_GPa": {"C11": 93.9, "C12": 25.5, "C13": 31.9, "C22": 56.4, "C23": 33.9, "C33": 60.3, "C44": 16.9, "C55": 37.1, "C66": 28.9}}, "ground_state": {"method": "r²SCAN+rVV10", "program": "dft", "energy_above_hull_meV_per_atom": 9, "magnetic_order": "none"}, "notes_on_the_results": {"notes": ["The longitudinal e is largest in size along c, at −0.12 C/m². Of that, −0.06 comes from the electrons with the atoms held, and −0.06 from the atoms' shifts, to which the vibration at 34 cm⁻¹ (58% Se and 34% Ba, by kinetic energy) gives −0.18.", "A plate's most nearly longitudinal thickness vibration has a coupling k² of up to 0.2%, with the plate's normal along c. Along it, the static permittivity with the cell held is 12.7, and the stiffness against stretching is 60 GPa. A shear thickness vibration's k² is too unsure to count as a result, since a small error in the forces would change it by more than a quarter.", "In a film that its substrate holds in the plane, the transverse coefficient e₃₁,f, which is the charge on its faces for a stretch in the plane, is up to 0.40 C/m² in size, with the film's normal along c. With that normal, e₃₁,f is +0.40 C/m² for a stretch along (x, y, z) = (0.00, 1.00, 0.00), against +0.03 for one across that. Of the +0.40, −0.06 comes from the electrons with the atoms held, and +0.46 from the atoms' shifts, to which the vibration at 34 cm⁻¹ (58% Se and 34% Ba, by kinetic energy) gives +0.27. The harvesting figure e₃₁,f²/ε is up to 1.4 GPa, with the normal along c, where the film's relative permittivity is 12.7.", "In size, the largest longitudinal d is 7.8 pC/N, along c. The largest voltage coefficient g of a plate with electrodes on its faces, which is d over the free crystal's permittivity, both along its normal, is 66.6 mV m/N, along c. The largest shear coefficient of any cut is 14.3 pC/N in size, with the field along (x, y, z) = (0.00, 0.58, 0.82), and the shear in a plane that contains the field. The hydrostatic coefficient, which is the polarisation that an equal pressure on all sides gives, is 2.4 pC/N in size. The least principal strain coefficient for a field along the polar axis is too unsure to count as a result, since a small error in the forces would change it by more than a quarter. The smaller entries of d are as uncertain, though the largest is firm.", "Those oversensitive figures came out as follows: the shear k² 2.1% and the least principal strain coefficient −7.8 pC/N."]}, "run_times": {"this_property": ["r²SCAN+rVV10 finite-difference Γ-point phonons with their ground state (18 atoms, 40 k-points): 5.8 min on 16 vCPUs (Intel Xeon).", "r²SCAN DFPT permittivity and Born charges with their ground state (18 atoms, 40 k-points, further k-points of its own for the field's response): 89 s on 16 vCPUs (Intel Xeon).", "r²SCAN+rVV10 single point with Berry-phase polarisation, 7 runs (18 atoms, 192 k-points): 18 to 79 s each on 16 vCPUs, summing to 5.0 min.", "Together these used 3.3 vCPU-hours."]}}